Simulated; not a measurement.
{"formula": "Ag2ZnSiO4", "space_group": "Pc", "property": "refractive index and optical absorption", "method": {"name": "r²SCAN by independent particles, moved to HSE06's gap, without excitons, local fields, phonons or spin–orbit coupling", "program": "dft", "known_error": "In our tests on 54 crystals with direct gaps over 1.2 eV, it missed the refractive index measured below the gap by 3% on average, while Abbe numbers were about a quarter too high, and absorption near the edge was often only half the measured."}, "notes": ["The onsets share the error of HSE06's gap. In our tests on 80 compounds of Cu or Ag, HSE06 missed the measured gap by 0.35 eV on average, and was usually too narrow.", "The remaining notes are on the crystal's structure and ground state.", "r²SCAN puts Cu's and Ag's filled d levels too high, so such a compound's gap is typically 0.8 to 1.5 eV too narrow, and can close."], "caution": "Some of these results are doubtful; see the notes after them.", "structure": {"cell": {"a": 5.468, "b": 5.454, "c": 8.779, "beta": 127.53}, "sites": [["Ag", "2a", 0, 0.1992, 0], ["Ag", "2a", 0.2194, 0.2986, 0.7348], ["Zn", "2a", 0.4805, 0.1912, 0.4919], ["Si", "2a", 0.7337, 0.3117, 0.2436], ["O", "2a", 0.0643, 0.2892, 0.2812], ["O", "2a", 0.4735, 0.154, 0.0509], ["O", "2a", 0.6248, 0.4012, 0.7109], ["O", "2a", 0.7683, 0.2069, 0.4305]], "relaxed_in": "r²SCAN", "starting_structure": "a measured one from the Crystallography Open Database"}, "values": {"refractive_index_at_long_wavelengths": 1.92, "electronic_permittivity": 3.68, "refractive_index_at_589_nm": 1.99, "refractive_index_at_589_nm_by_polarisation": {"along b": 1.99, "nearly perpendicular to the ab plane": 1.99, "at 7° from a": 2.0}, "birefringence_at_long_wavelengths": 0.005, "birefringence_at_589_nm": 0.011, "abbe_number": null, "onset_of_direct_absorption_at_1_per_μm_eV": 2.61, "onset_above_band_gap_eV": 0.37, "onset_of_direct_absorption_at_10_per_μm_eV": 4.78, "direct_absorption_at_589_nm_per_μm": 0, "efficiency_of_an_ideal_solar_cell_0.5_μm_thick_by_direct_absorption_percent": 10.2}, "ground_state": {"method": "r²SCAN", "program": "dft", "energy_above_hull_meV_per_atom": 15, "magnetic_order": "none"}, "notes_on_the_results": {"notes": ["Every transition is moved up by 1.19 eV, which makes the least direct gap 2.33 eV, as in HSE06. The band gap in HSE06 is 2.24 eV, and without phonons nothing is absorbed between the two.", "The transition across r²SCAN's least direct gap, at Γ, is weak: its Kane energy 2|p|²/m is 0.06 eV, as a mean over polarisations. No transition at that point up to 3.0 eV higher has a mean Kane energy of 1 eV.", "Some polarisation reaches 1 per μm at 2.49 eV, and at 2.65 eV all of them do, a spread of 0.16 eV.", "The mean index rises by 0.0922 from 656 to 486 nm, for an Abbe number of 10.7, which doesn't count, since the crystal absorbs at or near those wavelengths.", "Sunlight (AM1.5G) offers 10.0 mA/cm² above the band gap of 2.24 eV, of which a film 500 nm thick on a mirror, with no reflection at its front, absorbs 5.7. With only the radiative loss of a perfect absorber with that gap, a film's efficiency would be 10.2%. That is as uncertain as the absorption near the edge.", "The shift exceeds the gap that it corrects, so the strength of the absorption near the edge is uncertain.", "Spin–orbit coupling, which is left out, narrows the band gap by 0.07 eV, and may move the onsets by as much."]}, "run_times": {"this_property": ["HSE06 single point with band energies (16 atoms, 72 k-points, bands at 3 k-points): 5.3 min on 16 vCPUs (Intel Xeon).", "r²SCAN single point with independent-particle optics, 2 runs (16 atoms, 80 k-points): 47 s (1 k-point for the optics, 21 empty bands) and 14 min (46 empty bands) on 4 vCPUs (AMD EPYC).", "Together these used 2.4 vCPU-hours."]}}